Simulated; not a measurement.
{"formula": "K2AgNiBr6", "space_group": "I4/m", "property": "band gap", "method": {"name": "HSE06, without phonons or spin–orbit coupling", "program": "dft", "known_error": "In our tests on 44 magnetic insulators of 3d metals, HSE06 missed the measured gap, mostly an edge of absorption, by 0.7 eV on average, and was usually too wide."}, "notes": ["The least direct gap is taken within one spin.", "HSE06's band edges were sought on its k-mesh, at points where the ground state's bands lie at or near their edges, and where its own levels pointed to a narrower gap. So a place that symmetry doesn't fix is usually taken from those bands, and is only rough.", "HSE06 can hold up moments and open a false gap in a compound that is really a metal, as many with one d electron or a mixed valence are.", "Coordinates of k are in the reciprocal axes of the conventional cell.", "The remaining notes are on the crystal's structure and ground state.", "r²SCAN+U+rVV10 can choose the wrong magnetic order, or give one to a crystal that really has none.", "With a U, an order of the d orbitals can distort a crystal far more than it really does."], "caution": "The crystal's structure or ground state is in some doubt; see the notes after the results.", "values": {"band_gap_eV": 0.15, "gap_type": "indirect", "valence_top_at": "Γ", "conduction_bottom_at": "near k = (0.5, 0, 0)", "least_direct_gap_eV": 0.52, "least_direct_gap_at": "near k = (0.44, 0.01, 0)", "sizes_of_the_largest_moments_within_atomic_spheres_μB": {"Ni": 1.56, "Ag": 0.24}}, "structure": {"cell": {"a": 7.107, "c": 11.008}, "sites": [["K", "4d", 0, 0.5, 0.25], ["Ag", "2a", 0, 0, 0], ["Ni", "2b", 0, 0, 0.5], ["Br", "4e", 0, 0, 0.2719], ["Br", "8h", 0.1938, 0.3132, 0]], "relaxed_in": "r²SCAN+U+rVV10 (U = 2.4 eV on Ni)", "starting_structure": "a calculated one from the Open Quantum Materials Database"}, "ground_state": {"method": "r²SCAN+U+rVV10", "program": "dft", "energy_above_hull_meV_per_atom": 42, "band_gap_eV": 0.0, "magnetic_order": "ferromagnetic", "kind_of_order_is_decided_in_this_method": false}, "notes_on_the_results": {"notes": ["Both edges belong to the majority spin.", "The remaining notes are on the crystal's structure and ground state.", "The crystal's relaxation began in space group R-3 with 10 atoms in the primitive cell, and didn't keep that symmetry, though it ended within 0.03 Å of some that it had lacked.", "The magnetic order is undecided, since the lowest states are too close to rank with confidence.", "The crystal comes out as a metal with its U, which suits insulators: a U favours moments, and an order of charges or orbitals that would open a gap can be missed."]}, "run_times": {"this_property": ["HSE06 single point with band energies, 4 runs (10 atoms, 4×4×4 k-mesh, spin-polarised): from 53 s (bands at 15 k-points) to 63 s (bands at 14 k-points) on 32 vCPUs (Intel Xeon), summing to 3.8 min.", "PBEsol+U single point, 2 runs (10 atoms, 12 k-points, spin-polarised): 10 to 12 s each on 4 vCPUs (Intel Xeon).", "PBEsol+U search for the lowest filling of the orbitals (10 atoms, 12 k-points, spin-polarised, light settings): 12 s on 4 vCPUs (Intel Xeon).", "Together these used 2.1 vCPU-hours."]}}